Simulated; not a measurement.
{"formula": "TiMn2Pt", "space_group": "P4/mmm", "property": "pair of antisites", "of": {"defect": "Mn and Ti on each other's sites", "charge": 0}, "method": {"name": "r²SCAN supercell, relaxed in a fixed cell", "program": "dft", "known_error": "It wasn't checked against measurement; in our tests larger cells changed it by up to 0.52 eV, and may change it by more where the two atoms aren't neighbours or leave their sites."}, "notes": ["Two nearby atoms of unlike elements, from among Mn, Pt and Ti, were exchanged in a ferrimagnetic supercell of 48 atoms that repeats every 9.4 Å, and all atoms were relaxed in the fixed cell.", "The values leave out spin–orbit coupling.", "The remaining notes are on the crystal's structure and ground state.", "r²SCAN can give a metal moments that are too large, or that the real one lacks, and can choose the wrong order.", "r²SCAN's large moments on Mn made several metals' volumes over 5% too large in our tests."], "structure": {"cell": {"a": 3.974, "c": 3.742}, "sites": [["Ti", "1a", 0, 0, 0], ["Mn", "2e", 0, 0.5, 0.5], ["Pt", "1c", 0.5, 0.5, 0]], "relaxed_in": "r²SCAN", "starting_structure": "a calculated one from the Alexandria database"}, "values": {"energy_to_exchange_two_nearby_atoms_eV": 0.59}, "ground_state": {"method": "r²SCAN", "program": "dft", "energy_above_hull_meV_per_atom": 0, "magnetic_order": "ferrimagnetic"}, "notes_on_the_results": {"notes": ["The cheapest pair is Mn–Ti (2.73 Å), whose exchange takes 0.59 eV.", "The mean distance to the atoms that were nearest to each site goes from 2.76 to 2.78 Å with Ti on Mn's site (5 Mn, 3 Ti and 4 Pt) and from 2.76 to 2.73 Å with Mn on Ti's site (1 Ti, 7 Mn and 4 Pt, which end at 2.65 to 2.80 Å).", "The exchanged atoms' moments: Ti −0.5 μB, against −1.1 on its own site; Mn −3.9 μB, against +3.6 on its own site. Each is counted in a sphere whose size follows the atom's shortest bond, so part of a change can come from that. It changes the crystal's net moment by −6.51 μB.", "A learned potential (PET-OMat) gave DFT its first guesses, and found no other low minimum by pushing the atoms around this pair, leaving aside any in which it goes back. Also relaxed: Mn–Pt (2.73 Å), 0.24 eV higher. That comparison is only on the relaxation's coarser k-points. A further pair was relaxed only with that potential, which puts Pt–Ti (2.81 Å) higher, though it can misrank them."]}, "run_times": {"this_property": ["The learned potential PET-OMat, relaxations of a supercell with an antisite pair (48 atoms, 3 defect positions): 23 s on 16 vCPUs (AMD EPYC).", "r²SCAN relaxation in a fixed cell, 4 runs (48 atoms, 3×3×3 k-mesh, spin-polarised): from 2.2 min (4 steps) to 6.7 min (5 steps) on 16 vCPUs, summing to 17 min.", "r²SCAN single point, 6 runs (48 atoms, spin-polarised): from 92 s (3×3×3 k-mesh) to 14 min (216 k-points) on 16 vCPUs (Intel Xeon), summing to 27 min.", "r²SCAN single point, 2 runs (4 atoms, spin-polarised): 21 s (324 k-points) and 2.2 min (2,592 k-points) on 4 vCPUs (Intel Xeon).", "Together these used 12 vCPU-hours.", "Its runs, timed or not, include those on the perfect crystal."]}}